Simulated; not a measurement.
{"formula": "MgInGaS4", "space_group": "Imma", "property": "band gap under pressure", "method": {"name": "r²SCAN, from cells of slightly less and more volume with the shape and atoms relaxed, at 0 K", "program": "dft", "known_error": "In our tests of r²SCAN on nine mostly stiff crystals without moments, the gap's dE/d ln V was on average 1.0 eV from the measured one and its dE/dP 7 meV per GPa, though a soft crystal's error per GPa can be many times that."}, "notes": ["The remaining notes are on the crystal's structure and ground state.", "The gap in r²SCAN is typically 20 to 30% too narrow, by our tests."], "values": {"gap_slope_with_pressure_meV_per_GPa": 68.2, "gap_slope_with_log_volume_eV": -5.48, "least_direct_gap_slope_with_log_volume_eV": -5.47, "hydrostatic_bulk_modulus_GPa": 80.4}, "structure": {"cell": {"a": 7.375, "b": 7.459, "c": 10.457}, "sites": [["Mg", "4c", 0.25, 0.25, 0.25], ["In", "4a", 0, 0, 0], ["Ga", "4e", 0, 0.25, 0.6342], ["S", "8h", 0, 0.0101, 0.2484], ["S", "8i", 0.2492, 0.25, 0.0039]], "relaxed_in": "r²SCAN", "starting_structure": "a calculated one from the Alexandria database"}, "ground_state": {"method": "r²SCAN", "program": "dft", "energy_above_hull_meV_per_atom": 36, "band_gap_eV": 1.33, "magnetic_order": "none"}, "notes_on_the_results": {"notes": ["With 2% less and more volume (steps of 0.02 in ln V), and the shape and atoms relaxed, the pressure changes by +1.68 and −1.54 GPa, which is a bulk modulus of 80.4 GPa. Each 1% of volume changes a by 0.36%, b by 0.32% and c by 0.32%.", "The r²SCAN gap changes by +111 meV when squeezed and by −109 meV when stretched, so dE/d ln V is −5.48 eV and dE/dP is 68.2 meV per GPa.", "The least direct gap changes by +110 meV when squeezed and by −109 meV when stretched, so its dE/d ln V is −5.47 eV and its dE/dP is 68.0 meV per GPa."]}, "run_times": {"this_property": ["r²SCAN relaxation in a fixed cell, 6 runs (14 atoms, 5×5×5 k-mesh): from 6 s (1 step) to 18 s (4 steps) on 16 vCPUs (AMD EPYC), summing to 68 s.", "r²SCAN single point with band energies, 3 runs (14 atoms, bands at 20 k-points): from 5 s to 7 s (both of those: 3×3×3 k-mesh) on 4 vCPUs (AMD EPYC), summing to 18 s.", "Together these used 19 vCPU-minutes."]}}